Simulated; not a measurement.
{"formula": "SrGa2O4", "space_group": "P2_1/c", "property": "the electronic and static permittivities, Born charges and optical vibrations at Γ", "method": {"name": "the dielectric response, starting from the crystal as relaxed in r²SCAN0", "program": "our DFT code", "run_in": "r²SCAN0", "as_run": ["Our DFT code calculated the response to a field and the vibrations at Γ by perturbation theory in r²SCAN0, for the relaxed crystal. The force constants come from a coarser k-mesh than usual, and are corrected by the change that r²SCAN shows between the two."], "by_quantity": ["birefringence: r²SCAN0, of the electrons alone, at long wavelengths; in size", "refractive index: r²SCAN0, of the electrons alone, at long wavelengths"], "in_general": "Perturbation theory gives the electronic permittivity and, except in most magnets, the Born charges. Where it can't take the ground state's functional, another stands in. Harmonic vibrations give the ions' part. Against measurements, r²SCAN's electronic permittivity was typically 5% off (HSE06's 2%), at worst 31% high or 66% low, and the top frequency 3%. Across 120 crystals, r²SCAN's static permittivity was typically 4% off below 20, and 21% above. Our DFT code gives the electrons' response and force constants. A repeat uses VASP. Our own scripts take slopes where runs give only forces or Berry phases, impose symmetry and sum rules, find the modes, and apply Gonze and Lee's formulas."}, "notes": ["Our DFT code calculated the response to a field and the vibrations at Γ by perturbation theory in r²SCAN0, for the relaxed crystal. The force constants come from a coarser k-mesh than usual, and are corrected by the change that r²SCAN shows between the two."], "values": {"electronic_permittivity": 2.91, "static_permittivity": 9.3, "refractive_index": 1.706, "birefringence": 0.036, "lowest_optical_vibration_at_Γ_in_cm⁻¹": 54, "highest_vibration_at_Γ_without_the_longitudinal_shift_in_cm⁻¹": 807, "highest_vibration_at_Γ_with_the_longitudinal_shift_in_cm⁻¹": 820}, "structure": {"cell": {"a": 8.35, "b": 8.948, "c": 10.638, "beta": 94.04}, "sites": [["Sr", "4e", 0.0036, 0.2123, 0.3693], ["Sr", "4e", 0.4642, 0.7382, 0.1503], ["Ga", "4e", 0.1781, 0.056, 0.1401], ["Ga", "4e", 0.22, 0.5643, 0.3695], ["Ga", "4e", 0.2945, 0.1077, 0.6203], ["Ga", "4e", 0.3043, 0.595, 0.8901], ["O", "4e", 0.0207, 0.0102, 0.8214], ["O", "4e", 0.154, 0.2434, 0.0757], ["O", "4e", 0.2179, 0.5643, 0.0415], ["O", "4e", 0.2269, 0.749, 0.2932], ["O", "4e", 0.2594, 0.5846, 0.539], ["O", "4e", 0.2834, 0.0778, 0.2978], ["O", "4e", 0.3492, 0.0596, 0.7856], ["O", "4e", 0.4903, 0.1593, 0.5672]], "relaxed_in": "r²SCAN0", "starting_structure": "a calculated one from the Materials Project"}, "notes_on_the_results": {"notes": ["Electronic permittivity ε∞, with the ions held: 2.92 along b, and from 2.84 to 2.96 in the plane of a and c, with a mean of 2.91. Well below the gap and above the vibrations, the mean gives a refractive index of 1.706, and the birefringence is 0.036.", "Born charges in e, as means over directions, with their range over an element's sites: Sr +2.45 to +2.46, Ga +2.67 to +2.70, O −1.98 to −1.93.", "Static permittivity, with the ions free and the cell held: 9.63 along b, and from 7.93 to 10.5 in the plane of a and c, with a mean of 9.34. Of the 6.43 that the ions add to the mean, 0.43 comes from the vibration at 168 cm⁻¹ (kinetic energy 51% Sr, 26% O and 24% Ga). The lowest vibration that adds 0.1 or more is at 69 cm⁻¹ (59% Sr, 24% O and 17% Ga), and adds 0.26. The polar vibrations' mean frequency, weighted by what each adds and taken over inverse squares, is 141 cm⁻¹. That leaves out those under 69 cm⁻¹, which together add only 0.05.", "Optical vibrations at Γ, without the longitudinal shift, run from 54 to 807 cm⁻¹, and number 165. The lowest one's kinetic energy is 42% Sr, 31% Ga and 27% O, and the highest one's 94% O. With the field that a long polar wave brings, the highest frequency in any direction is 820 cm⁻¹."]}, "run_times": {"this_calculation": ["Our DFT code, r²SCAN0 DFPT Γ-point phonons with their ground state (56 atoms, 6 k-points): 4.0 h on 32 vCPUs (Intel Xeon).", "Our DFT code, r²SCAN DFPT Γ-point phonons with their ground state, 2 runs (56 atoms): 2.5 min (6 k-points) and 3.4 min (12 k-points) on 16 vCPUs (AMD EPYC).", "Our DFT code, r²SCAN0 single point (56 atoms, 4 k-points): 29 s on 16 vCPUs (AMD EPYC).", "Our DFT code, r²SCAN0 DFPT permittivity and Born charges with their ground state (56 atoms, 4 k-points): 15 min on 32 vCPUs (AMD EPYC).", "Together these used 138 vCPU-hours."]}}